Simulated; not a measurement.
{"formula": "Pd4Cu2Al", "space_group": "P1", "property": "electric field gradients and quadrupole couplings", "method": {"name": "r²SCAN", "program": "our DFT code", "known_error": "In our tests on 74 crystals, 83 quadrupole couplings of various elements lay typically 10% from the measured ones, and within 25% four times in five, though small ones can be far off."}, "notes": ["The gradients are for atoms at rest. Vzz is the tensor's principal value of largest size. A coupling is the size of eQVzz/h, for the isotope's tabulated quadrupole moment Q (Stone, IAEA, INDC(NDS)-0833, 2021). A site's number counts its element's sites in the structure's order."], "caution": "Some of these results are doubtful; see the notes after them.", "values": {"sites": {"Pd1": {"Vzz_1e21_V_per_m2": -3.86, "asymmetry": 0.58, "isotope": "105Pd", "quadrupole_coupling_size_MHz": 61.6, "highest_NQR_line_MHz": 17.5}, "Pd2": {"Vzz_1e21_V_per_m2": -3.31, "asymmetry": 0.2, "isotope": "105Pd", "quadrupole_coupling_size_MHz": 52.8, "highest_NQR_line_MHz": 15.7}, "Pd3": {"Vzz_1e21_V_per_m2": -5.96, "asymmetry": 0.55, "isotope": "105Pd", "quadrupole_coupling_size_MHz": 95.1, "highest_NQR_line_MHz": 27.1}, "Pd4": {"Vzz_1e21_V_per_m2": -2.8, "asymmetry": 0.94, "isotope": "105Pd", "quadrupole_coupling_size_MHz": 44.6, "highest_NQR_line_MHz": 11.9}, "Pd5": {"Vzz_1e21_V_per_m2": -2.31, "asymmetry": 0.72, "isotope": "105Pd", "quadrupole_coupling_size_MHz": 36.8, "highest_NQR_line_MHz": 10.2}, "Pd6": {"Vzz_1e21_V_per_m2": 4.83, "asymmetry": 0.21, "isotope": "105Pd", "quadrupole_coupling_size_MHz": 77.0, "highest_NQR_line_MHz": 22.9}, "Pd7": {"Vzz_1e21_V_per_m2": -3.08, "asymmetry": 0.66, "isotope": "105Pd", "quadrupole_coupling_size_MHz": 49.1, "highest_NQR_line_MHz": 13.8}, "Pd8": {"Vzz_1e21_V_per_m2": -6.53, "asymmetry": 0.25, "isotope": "105Pd", "quadrupole_coupling_size_MHz": 104, "highest_NQR_line_MHz": 30.9}, "Cu1": {"Vzz_1e21_V_per_m2": -1.73, "asymmetry": 0.8, "Vzz_axis": "at 55° to its shortest bond (to Cu)", "isotope": "63Cu", "quadrupole_coupling_size_MHz": 9.19, "highest_NQR_line_MHz": 5.06}, "Cu2": {"Vzz_1e21_V_per_m2": 1.52, "asymmetry": 0.4, "Vzz_axis": "at 68° to its shortest bond (to Cu)", "isotope": "63Cu", "quadrupole_coupling_size_MHz": 8.11, "highest_NQR_line_MHz": 4.16}, "Cu3": {"Vzz_1e21_V_per_m2": 1.68, "asymmetry": 0.48, "Vzz_axis": "at 59° to its shortest bond (to Pd)", "isotope": "63Cu", "quadrupole_coupling_size_MHz": 8.94, "highest_NQR_line_MHz": 4.63}, "Cu4": {"Vzz_1e21_V_per_m2": 1.34, "asymmetry": 0.33, "Vzz_axis": "at 61° to its shortest bond (to Cu)", "isotope": "63Cu", "quadrupole_coupling_size_MHz": 7.1, "highest_NQR_line_MHz": 3.61}, "Al1": {"Vzz_1e21_V_per_m2": -1.07, "asymmetry": 0.19, "isotope": "27Al", "quadrupole_coupling_size_MHz": 3.79, "highest_NQR_line_MHz": 1.13}, "Al2": {"Vzz_1e21_V_per_m2": -1.23, "asymmetry": 0.32, "isotope": "27Al", "quadrupole_coupling_size_MHz": 4.37, "highest_NQR_line_MHz": 1.29}}}, "structure": {"cell": {"a": 5.368, "b": 6.143, "c": 7.026, "alpha": 114.2, "beta": 102.26, "gamma": 103.2}, "sites": [["Pd", "1a", 0, 0, 0], ["Pd", "1a", 0.039, 0.5589, 0.6951], ["Pd", "1a", 0.1233, 0.1266, 0.4441], ["Pd", "1a", 0.2187, 0.7074, 0.1486], ["Pd", "1a", 0.4449, 0.4286, 0.2956], ["Pd", "1a", 0.503, 0.9995, 0.0086], ["Pd", "1a", 0.5506, 0.5705, 0.729], ["Pd", "1a", 0.76, 0.2624, 0.8366], ["Cu", "1a", 0.3386, 0.8376, 0.5676], ["Cu", "1a", 0.7209, 0.704, 0.1511], ["Cu", "1a", 0.8398, 0.8469, 0.5701], ["Cu", "1a", 0.9329, 0.4255, 0.2787], ["Al", "1a", 0.2763, 0.2851, 0.8696], ["Al", "1a", 0.6246, 0.1353, 0.4237]], "relaxed_in": "r²SCAN", "starting_structure": "a calculated one from the Alexandria database"}, "ground_state": {"method": "r²SCAN", "program": "our DFT code", "energy_above_hull_meV_per_atom": 85, "magnetic_order": "none"}, "notes_on_the_results": {"notes": ["By Löwdin's projections, Cu1's d orbitals hold 9.77 electrons, and dxy + dx²−y² − (dxz + dyz)/2 − dz² is −0.01, with z along the axis of Vzz; Cu2's d orbitals hold 9.77 electrons, and dxy + dx²−y² − (dxz + dyz)/2 − dz² is +0.01, with z along the axis of Vzz; Cu3's d orbitals hold 9.77 electrons, and dxy + dx²−y² − (dxz + dyz)/2 − dz² is 0.00, with z along the axis of Vzz. These counts move charge from anions to cations, so they compare only between sites with like neighbours, and to about 0.03 electron. A positive imbalance makes Vzz more positive, but uneven p orbitals, which aren't counted, often outweigh it.", "The gradient at Pd1, Pd2, Pd3, Pd4, Pd5, Pd6, Pd7 and Pd8 is what is left of large parts that cancel. In our repeats of gradients over 0.3 × 10²¹ V/m² that passed our other checks, our DFT code's and VASP's sizes differed by over a quarter at 3 of 36 sites of Pd and 12 of 55 of Pt.", "At Pd1, Pd2, Pd3, Pd4, Pd5, Pd6, Pd7, Pd8, Al1 and Al2, a coarser mesh of k-points may change the gradient by up to a quarter, or by 0.04 × 10²¹ V/m² where it is small.", "Where the asymmetry is near 1, Vzz's sign and axis say little."]}, "run_times": {"this_property": ["Our DFT code, r²SCAN single point with electric field gradients, 2 runs (14 atoms): 72 s (490 k-points) and 3.9 min (1,053 k-points) on 16 vCPUs (Intel Xeon).", "Our DFT code, r²SCAN single point (14 atoms, 490 k-points): 2.2 min on 16 vCPUs (Intel Xeon).", "Together these used 2.0 vCPU-hours."]}}